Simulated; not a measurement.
{"formula": "SrZrSi2O7", "space_group": "P2_1/c", "property": "Seebeck coefficient against doping and temperature", "of": {"carriers": "electrons"}, "method": {"name": "Boltzmann equation at a constant relaxation time, on HSE06's bands with spin–orbit coupling, as our own script fitted them to its levels and r²SCAN's", "program": "The DFT code and BoltzTraP2 26.3.1", "known_error": "In our only tests with gaps over 1 eV in r²SCAN, on three oxides and TiCoSb, whose gaps reach 2.2 eV, it fell short of all 14 measured coefficients, typically by a third."}, "notes": ["BoltzTraP2 interpolated the bands from 39 k-points that symmetry leaves distinct, and misses further points near the edges by about 3 meV.", "Each mass is that of one parabolic band with as many electrons and the same conductivity or Seebeck coefficient.", "The values without an axis are for grains of all orientations side by side. In so low a symmetry the axes are the conductivity's principal ones, which are found anew at each doping and temperature.", "While one sign of carrier conducts, the coefficient depends on how the relaxation time changes with energy, and not on its length. The second set of values has scattering in proportion to the density of states, which in doped crystals missed measurements by more, nearly always falling short, and sometimes had the wrong sign.", "Doping only moves the Fermi level in the static crystal's bands, which is crude at 10²¹ per cm³. Phonon drag and polarons are left out, and whether the crystal can be so doped or so heated isn't calculated.", "The remaining notes are on the crystal's structure and ground state.", "The gap in r²SCAN is typically 20 to 30% too narrow, by our tests."], "caution": "Some of these results are doubtful; see the notes after them.", "values": {"net_doping_per_cm3": [1e+18, 1e+19, 1e+20, 1e+21], "seebeck_coefficient_microvolt_per_K": {"300 K": [-688, -490, -293, -108], "600 K": [-759, -561, -362, -166], "900 K": [-798, -600, -401, -203]}, "seebeck_coefficient_with_scattering_by_density_of_states_microvolt_per_K": {"300 K": [-615, -417, -224, -54], "600 K": [-711, -513, -315, -121], "900 K": [-775, -580, -382, -191]}, "seebeck_coefficient_by_axis_microvolt_per_K": {"best conducting": {"300 K": [-689, -490, -294, -106], "600 K": [-754, -556, -357, -159], "900 K": [-790, -592, -393, -194]}, "second": {"300 K": [-679, -481, -284, -95], "600 K": [-750, -551, -353, -156], "900 K": [-790, -592, -394, -195]}, "third": {"300 K": [-733, -535, -344, -172], "600 K": [-810, -612, -414, -217], "900 K": [-843, -645, -447, -248]}}, "conductivity_over_relaxation_time_1e18_per_ohm_m_s": {"300 K": [0.0043, 0.043, 0.41, 3.1], "600 K": [0.002, 0.02, 0.2, 1.7], "900 K": [0.0012, 0.012, 0.12, 1.0]}, "conductivity_over_relaxation_time_by_axis_1e18_per_ohm_m_s": {"best conducting": {"300 K": [0.0062, 0.061, 0.59, 4.4], "600 K": [0.0029, 0.029, 0.28, 2.3], "900 K": [0.0016, 0.016, 0.16, 1.4]}, "second": {"300 K": [0.0057, 0.057, 0.55, 3.8], "600 K": [0.0025, 0.025, 0.25, 2.0], "900 K": [0.0014, 0.014, 0.14, 1.2]}, "third": {"300 K": [0.001, 0.01, 0.097, 0.92], "600 K": [0.00072, 0.0072, 0.072, 0.67], "900 K": [0.00054, 0.0054, 0.053, 0.5]}}, "fermi_level_above_the_conduction_band_bottom_eV": {"300 K": [-0.15, -0.09, -0.03, 0.05], "600 K": [-0.37, -0.25, -0.13, 0.0], "900 K": [-0.61, -0.43, -0.25, -0.07]}, "conductivity_mass_in_electron_masses": {"300 K": [6.6, 6.6, 6.8, 9.2], "600 K": [14, 14, 14, 17], "900 K": [23, 23, 24, 27]}, "seebeck_mass_in_electron_masses": {"300 K": [4.5, 4.5, 4.5, 4.0], "600 K": [3.9, 3.9, 3.9, 3.5], "900 K": [3.5, 3.5, 3.5, 3.3]}, "highest_power_factor_over_relaxation_time_1e10_W_per_m_K2_s": {"300 K": 4.8, "600 K": 4.7, "900 K": 4.3}, "doping_at_that_power_factor_per_cm3": {"300 K": 4e+20, "600 K": 7e+20, "900 K": 1e+21}, "seebeck_coefficient_at_that_power_factor_microvolt_per_K": {"300 K": -186, "600 K": -198, "900 K": -203}, "gap_of_these_bands_eV": 6.72}, "structure": {"cell": {"a": 7.782, "b": 8.085, "c": 10.087, "beta": 111.87}, "sites": [["Sr", "4e", 0.2168, 0.0181, 0.2052], ["Zr", "4e", 0.2437, 0.0112, 0.7543], ["Si", "4e", 0.1754, 0.7139, 0.9599], ["Si", "4e", 0.4353, 0.2477, 0.5421], ["O", "4e", 0.0251, 0.5921, 0.8498], ["O", "4e", 0.1317, 0.5944, 0.406], ["O", "4e", 0.196, 0.7053, 0.1251], ["O", "4e", 0.3103, 0.2301, 0.8752], ["O", "4e", 0.3285, 0.1345, 0.6176], ["O", "4e", 0.3678, 0.6553, 0.9384], ["O", "4e", 0.4884, 0.079, 0.1296]], "relaxed_in": "r²SCAN", "starting_structure": "a measured one from the Crystallography Open Database"}, "ground_state": {"method": "r²SCAN", "program": "dft", "energy_above_hull_meV_per_atom": 9, "magnetic_order": "none"}, "notes_on_the_results": {"notes": ["The electrons are so heavy that they may hop rather than move in bands, which the calculation assumes.", "The bands are r²SCAN's, corrected by a fit to HSE06's own levels at 34 k-points. Near the edges the fit misses a point that is left out of it by about 5 meV, on average.", "The bands have a gap of 6.72 eV, against a gap of 5.53 eV in r²SCAN with spin–orbit coupling.", "Within 0.3 eV of their bottom, the conduction bands have minima at the zone-boundary point k = (0.5, 0, 0) (one valley), at the zone-boundary point k = (0.5, 0.5, −0.5) (one valley, 0.06 eV higher), at Γ (one valley, 0.09 eV higher), at Γ (one valley, 0.13 eV higher) and further off at other points. Here k is in the reciprocal axes of the conventional cell. Near the conduction band's bottom the fit misses one of HSE06's own levels by 33 meV, so a valley there may be only the fit's, and the electrons' masses and coefficients may be well off. Valleys with a barrier of under 15 meV between them count as one.", "The highest power factor is sought among the dopings of 10¹⁷ to 10²¹ per cm³ that give the coefficient the carriers' own sign, and leave the Fermi level within 0.5 eV of the gap. At 900 K it is still rising at one of those limits."]}, "run_times": {"this_property": ["r²SCAN+SOC single point with band energies, 4 runs (44 atoms, 3×3×3 k-mesh): from 23 s (bands at 4 k-points) to 79 s (bands at 37 k-points) on 16 vCPUs, summing to 3.6 min.", "Gaussian-process model of a hybrid's correction to the bands, 3 runs: 1 to 2 s each on 4 vCPUs (AMD EPYC), summing to 5 s.", "HSE06+SOC single point with band energies, 5 runs (44 atoms, 6 k-points, bands at 6 k-points, light settings): 92 s to 3.4 min each on 32 vCPUs, summing to 13 min.", "BoltzTraP2, band interpolation and Boltzmann transport (44 atoms, 36 bands, 39 irreducible k-points): 5 s on 4 vCPUs (AMD EPYC).", "BoltzTraP2, band interpolation and search for valleys (44 atoms, 36 bands, 39 irreducible k-points): 2 s on 4 vCPUs (AMD EPYC).", "Together these used 7.9 vCPU-hours."]}}